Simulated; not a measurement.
{"formula": "RbPbAs", "space_group": "P3m1", "property": "relaxed structure and formation energy", "method": {"name": "r²SCAN+rVV10", "program": "our DFT code"}, "notes": ["A learned potential took the relaxation's first steps, and DFT finished it. No distortion of lower symmetry was looked for, except any that an order of spins or orbitals brings, so the crystal may be unstable against one.", "The values with spin–orbit coupling rest on a further run, with no atom moved. All the others leave it out. In our tests on six compounds, our DFT code and VASP differed by 0.01 eV per atom on average in the coupling's effect on the formation energy.", "The hull is built from a list of measured and predicted phases of these elements, in the same method. Most of those were relaxed by a learned potential and then loosely by DFT, which in a few left the potential's cell as it was.", "Without spin–orbit coupling, which lowers free atoms of Tl, Pb, Bi and Po, the cohesive energy is too high.", "The formation energy is relative to bcc Rb, fcc Pb and grey As.", "Its two gaps alone don't show whether spin–orbit coupling has inverted the bands.", "Without spin–orbit coupling, the gap in r²SCAN+rVV10 of a compound of Pb, Bi or Po can be far wider than the real one, as it is in PbTe and Bi₂Te₃.", "With spin–orbit coupling a gap in r²SCAN+rVV10 is usually too narrow, unless the bands are inverted, so it needn't be nearer the real one than the gap without."], "caution": "Some of these results are doubtful; see the notes after them.", "structure": {"cell": {"a": 4.303, "c": 6.491}, "sites": [["Rb", "1a", 0, 0, 0], ["Pb", "1b", "1/3", "2/3", 0.446], ["As", "1c", "2/3", "1/3", 0.653]], "relaxed_in": "r²SCAN+rVV10", "before_relaxation": {"source": "a calculated one from the Alexandria database", "space_group": "P3m1", "cell": {"a": 4.383, "c": 6.639}, "sites": [["Rb", "1a", 0, 0, 0], ["Pb", "1b", "1/3", "2/3", 0.4558], ["As", "1c", "2/3", "1/3", 0.6596]]}}, "values": {"formation_energy_eV_per_atom": -0.444, "energy_above_hull_meV_per_atom": 10, "cohesive_energy_eV_per_atom": 2.77, "band_gap_eV": 0.57, "gap_is_direct": false, "least_direct_gap_eV": 0.75, "density_g_per_cm3": 5.86, "volume_Å3_per_atom": 34.7, "magnetic_order": "none", "formation_energy_with_spin_orbit_eV_per_atom": -0.428, "band_gap_with_spin_orbit_eV": 0.35, "least_direct_gap_with_spin_orbit_eV": 0.44, "dimensions_of_bonding": 3, "is_polar": true, "nearest_neighbours_Å": {"Pb–As": 2.82, "Rb–As": 3.35}, "neighbours": {"Rb": "3 As at 3.35 Å [RbAs₃, with angles of 80°]", "Pb": "3 As at 2.82 Å [PbAs₃ trigonal pyramid]", "As": "3 Pb at 2.82 Å and 3 Rb at 3.35 Å [AsPb₃Rb₃ octahedron, angles 80 to 99°]"}, "shortest_distances_of_other_pairs_Å": {"Rb–Pb": 3.81}, "lowest_mixture_of_other_formulas": [{"formula": "Rb5Pb3As3", "space_group": "Pnma", "share_of_atoms": 0.407, "formation_energy_eV_per_atom": -0.483, "structure_is_by_analogy": true}, {"formula": "Rb2As3", "space_group": "Fmmm", "share_of_atoms": 0.37, "formation_energy_eV_per_atom": -0.538, "structure_is_from": "the Materials Project"}, {"formula": "Pb", "share_of_atoms": 0.222}], "energy_above_that_mixture_meV_per_atom": -47}, "notes_on_the_results": {"notes": ["With a gap as narrow as this crystal's, r²SCAN+rVV10 can put the wrong valley lowest, as it does in Ge.", "Through its 3 As, Pb shares corners with 6 Pb (Pb–As–Pb 99°). That count leaves out Rb.", "The strongest bonds, judged by their lengths, form a three-dimensional network only if contacts that aren't among the listed neighbours are counted too, of which the shortest is Rb–Pb at 3.81 Å.", "The crystal lies 10 meV per atom above another structure of this formula, one from Alexandria in space group P6_3mc. That structure has a formation energy of −0.453 eV per atom and 34.7 Å³ per atom, and is listed with 6 atoms in its primitive cell. On its own mesh of k-points, that structure's gap is 0.6 eV in r²SCAN+rVV10 (a full calculation, which looks between those k-points, may find it up to 1 eV narrower, or closed).", "No moments survive from a start with parallel spins.", "The band gap is indirect, from a point near k = (0.05, 0.05, 0.5) to A. At their nearest, the two edges' k-points lie 0.15 Å⁻¹ apart. The least direct gap lies at a point near k = (0.03, 0.03, 0.5). Here k is in the reciprocal axes of the conventional cell."], "on_the_method": {"known_error": "On compounds with a large volume per atom in our tests, it missed measured formation enthalpies by 0.06 eV per atom and volumes by 1.7% on average. Its competing phases and elements may have used any of our builds. Put on one zero, their energies agreed within 0.13 meV per atom in nine of ten, but about one magnetic run in fifty ended in another state."}}, "run_times": {"relaxation_and_ground_state": ["The learned potential PET-MAD, first guess at the structure, which DFT may not use (3 atoms): 8 s on 4 vCPUs (AMD EPYC).", "Our DFT code, r²SCAN+rVV10 single point, 3 runs (3 atoms): from 8 s (108 k-points, spin-polarised) to 21 s (450 k-points) on 4 vCPUs (Intel Xeon), summing to 37 s.", "Our DFT code, r²SCAN+rVV10 relaxation (3 atoms, 240 k-points, 5 steps): 36 s on 4 vCPUs (Intel Xeon).", "Our DFT code, r²SCAN+rVV10 single point with band energies, 5 runs (3 atoms, 245 k-points): from 8 s (bands at 42 k-points) to 24 s (bands at 33 k-points) on 4 vCPUs (Intel Xeon), summing to 62 s.", "Our DFT code, r²SCAN+rVV10+SOC single point with band energies (3 atoms, 144 k-points, bands at 11 k-points): 15 s on 4 vCPUs (Intel Xeon).", "Our DFT code, r²SCAN+rVV10+SOC single point with band energies (3 atoms, 144 k-points, with a search for the band edges over many further k-points): 11 s on 16 vCPUs (Intel Xeon).", "Together these used 13 vCPU-minutes."]}}